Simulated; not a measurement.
{"formula": "MgPd3B", "space_group": "P4/mbm", "property": "electric field gradients and quadrupole couplings", "method": {"name": "r²SCAN", "program": "our DFT code", "known_error": "In our tests on 74 crystals, 83 quadrupole couplings of various elements lay typically 10% from the measured ones, and within 25% four times in five, though small ones can be far off."}, "notes": ["The gradients are for atoms at rest. Vzz is the tensor's principal value of largest size. A coupling is the size of eQVzz/h, for the isotope's tabulated quadrupole moment Q (Stone, IAEA, INDC(NDS)-0833, 2021). A site's number counts its element's sites in the structure's order."], "caution": "Some of these results are doubtful; see the notes after them.", "values": {"sites": {"Mg": {"Vzz_1e21_V_per_m2": 1.28, "asymmetry": 0.38, "isotope": "25Mg", "quadrupole_coupling_size_MHz": 6.18, "highest_NQR_line_MHz": 1.8}, "Pd1": {"Vzz_1e21_V_per_m2": -3.69, "asymmetry": 0.0, "isotope": "105Pd", "quadrupole_coupling_size_MHz": 58.9, "highest_NQR_line_MHz": 17.7}, "Pd2": {"Vzz_1e21_V_per_m2": 1.98, "asymmetry": 0.39, "isotope": "105Pd", "quadrupole_coupling_size_MHz": 31.6, "highest_NQR_line_MHz": 9.22}, "B": {"Vzz_1e21_V_per_m2": 0.22, "asymmetry": 0.0, "Vzz_axis": "along c (towards a neighbouring Pd)", "isotope": "11B", "quadrupole_coupling_size_MHz": 0.22, "highest_NQR_line_MHz": 0.11}}}, "structure": {"cell": {"a": 5.724, "c": 4.319}, "sites": [["Mg", "2c", 0, 0.5, 0.5], ["Pd", "2b", 0, 0, 0.5], ["Pd", "4g", 0.195, 0.695, 0], ["B", "2a", 0, 0, 0]], "relaxed_in": "r²SCAN", "starting_structure": "a calculated one from the Alexandria database"}, "ground_state": {"method": "r²SCAN", "program": "our DFT code", "energy_above_hull_meV_per_atom": 76, "magnetic_order": "none"}, "notes_on_the_results": {"notes": ["By Löwdin's projections, B's p orbital along the axis of Vzz holds 0.87 electrons, and the two across it 0.87 each on average. These counts move charge from anions to cations, so they compare only between sites with like neighbours, and to about 0.03 electron. In our tests an imbalance of under 0.2 electron followed the gradient poorly.", "The gradient at Pd1 and Pd2 is what is left of large parts that cancel. In our repeats of gradients over 0.3 × 10²¹ V/m² that passed our other checks, our DFT code's and VASP's sizes differed by over a quarter at 3 of 36 sites of Pd and 12 of 55 of Pt.", "At Mg, Pd1 and Pd2, a coarser mesh of k-points may change the gradient by up to a quarter, or by 0.04 × 10²¹ V/m² where it is small."]}, "run_times": {"this_property": ["Our DFT code, r²SCAN single point with electric field gradients (10 atoms, 2,600 k-points): 14 s on 16 vCPUs (Intel Xeon).", "Our DFT code, r²SCAN single point with electric field gradients (10 atoms, 1,296 k-points): 52 s on 4 vCPUs (Intel Xeon).", "Our DFT code, r²SCAN single point (10 atoms, 576 k-points): 42 s on 4 vCPUs (Intel Xeon).", "Together these used 10 vCPU-minutes."]}}